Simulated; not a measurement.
{"formula": "Zr2NbGa2", "space_group": "P4/mbm", "property": "magnetic moments under pressure", "method": {"name": "r²SCAN, from cells of slightly less and more volume with the shape and atoms relaxed, at 0 K", "program": "dft", "known_error": "In our tests of r²SCAN on three strongly magnetic metals, the net moment's fall with pressure was within 12% of the measured one in two of them, but three times too small in YFe₂, and in 29 crystals whose d ln m/d ln V was 1 or more, another meta-GGA found no magnetic order in half, and typically differed by a factor of two in the rest."}, "notes": ["The remaining notes are on the crystal's structure and ground state.", "r²SCAN can give a metal moments that are too large, or that the real one lacks, and can choose the wrong order."], "structure": {"cell": {"a": 7.15, "c": 3.702}, "sites": [["Zr", "4g", 0.1774, 0.6774, 0], ["Nb", "2b", 0, 0, 0.5], ["Ga", "4h", 0.3753, 0.8753, 0.5]], "relaxed_in": "r²SCAN", "starting_structure": "a calculated one from the Alexandria database"}, "values": {"log_moment_slope_with_log_volume": 6.84, "hydrostatic_bulk_modulus_GPa": 127}, "ground_state": {"method": "r²SCAN", "program": "dft", "energy_above_hull_meV_per_atom": 50, "magnetic_order": "antiferromagnetic"}, "notes_on_the_results": {"notes": ["With 2% less and more volume (steps of 0.02 in ln V), and the shape and atoms relaxed, in the same magnetic order, the pressure changes by +2.64 and −2.44 GPa, which is a bulk modulus of 127 GPa. Each 1% of volume changes a by 0.30% and c by 0.39%.", "The integral of the spin density's size, which is 0.28 μB per atom, changes by −14.69% when squeezed and by +12.65% when stretched, so d ln m/d ln V is 6.84."]}, "run_times": {"this_property": ["r²SCAN relaxation in a fixed cell, 5 runs (20 atoms, 250 k-points, spin-polarised): from 38 s (2 steps) to 1.8 min (3 steps) on 16 vCPUs, summing to 6.3 min."]}}